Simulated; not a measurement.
{"formula": "Y4Mg3Co2", "space_group": "P2/m", "property": "magnetic ground state among collinear orders", "method": {"name": "r²SCAN", "program": "dft", "known_error": "On metals of V to Ni other than oxides and halides in our tests, it told rightly whether a magnet has a net moment or is an antiferromagnet in 82 of 96, made strong magnets' net moments 14% too large on average, and gave moments to 13 of 22 that have no magnetic order. Its competing phases and elements may have used any of our builds. Put on one zero, their energies agreed within 0.13 meV per atom in nine of ten, but about one magnetic run in fifty ended in another state."}, "notes": ["The moments are spins alone, and a site's is that within a sphere whose radius is about 0.4 of its atom's shortest bond.", "A label such as Y1 counts that element's sites, in the structure's order.", "r²SCAN puts the magnetic metals Cr, Fe and Co too low in energy beside many of their compounds, so one that has been made can seem unstable, most of all where that element is among its competing phases.", "Plain r²SCAN's moments in the antiferromagnetic metals that we tested were about right where the measured ones are large, but 1 to 2 μB too high where those are about 2 μB or less. Plain r²SCAN also gives moments, small or large, to many metals that have no magnetic order."], "caution": "Some of these results are doubtful; see the notes after them.", "structure": {"cell": {"a": 7.588, "b": 3.631, "c": 8.401, "beta": 109.24}, "sites": [["Y", "2m", 0.0929, 0, 0.7236], ["Y", "2m", 0.3934, 0, 0.1801], ["Mg", "1b", 0, 0.5, 0], ["Mg", "2n", 0.2936, 0.5, 0.5009], ["Co", "2n", 0.355, 0.5, 0.8992]], "relaxed_in": "r²SCAN", "starting_structure": "a calculated one, made by putting other elements into a structure from the Materials Project or the Crystallography Open Database and relaxing it with the learned potential PET-OMat"}, "values": {"magnetic_order": "antiferromagnetic", "kind_of_order_is_decided_in_this_method": true, "net_moment_μB_per_formula_unit": 0.0, "site_moments_μB": {"Y1": [0.12, -0.12], "Y2": [0.12, -0.12], "Mg1": [0.05, -0.05], "Co": [1.29, -1.29]}, "list_of_orders": [{"order": "parallel spins", "energy_meV_per_magnetic_atom": 0}, {"order": "the ground state's order (spins opposed in none of the Co–Co pairs at 2.30 Å, none at 3.63 Å, none at 6.10 Å, none at 7.10 Å and all at 7.12 Å)", "energy_meV_per_magnetic_atom": 0.0}, {"order": "spins opposed in none of the Co–Co pairs at 2.30 Å, none at 3.63 Å, all at 6.10 Å, all at 7.10 Å and none at 7.12 Å", "energy_meV_per_magnetic_atom": 5.8}, {"order": "spins opposed in none of the Co–Co pairs at 2.30 Å, none at 3.63 Å, all at 6.10 Å, all at 7.10 Å and all at 7.12 Å", "energy_meV_per_magnetic_atom": 8.8}, {"order": "spins opposed in all of the Co–Co pairs at 2.30 Å, none at 3.63 Å, none at 6.10 Å, none at 7.10 Å and all at 7.12 Å", "energy_meV_per_magnetic_atom": 84}]}, "ground_state": {"method": "r²SCAN", "program": "dft", "energy_above_hull_meV_per_atom": 16}, "notes_on_the_results": {"notes": ["By their coarse meshes of k-points, the list's energies can be several meV off.", "Spins are parallel out to 6.16 Å, and opposed in all of the Co–Co pairs at 7.08 Å and in none at 7.15 Å. The spins form (001) layers 1.6 to 6.3 Å apart, two up and two down.", "This is the lowest state found from 18 collinear starts. The list's distances and energies, per Co, are from rougher runs with fewer k-points, on the structure relaxed from parallel spins. With the two compared states relaxed and with the full k-points, this state lies 4.1 meV per Co below parallel spins. The list leaves out further states, from +42 up."]}}